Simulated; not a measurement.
{"formula": "NbCoRu2", "space_group": "P4/mmm", "property": "altermagnetism and spin splitting", "method": {"name": "r²SCAN", "program": "dft", "known_error": "Its classing of a given order agreed with a second analysis for all 137 antiferromagnets in our tests, so it is as sure as the calculated order and structure."}, "notes": ["The remaining notes are on the crystal's structure and ground state.", "r²SCAN puts the magnetic metals Cr, Fe and Co too low in energy beside many of their compounds, so one that has been made can seem unstable, most of all where that element is among its competing phases.", "r²SCAN can give a metal moments that are too large, or that the real one lacks, and can choose the wrong order."], "caution": "The crystal's structure or ground state is in some doubt; see the notes after the results.", "structure": {"cell": {"a": 3.842, "c": 3.739}, "sites": [["Nb", "1a", 0, 0, 0], ["Co", "1c", 0.5, 0.5, 0], ["Ru", "2e", 0, 0.5, 0.5]], "relaxed_in": "r²SCAN", "starting_structure": "a calculated one from the Alexandria database"}, "values": {"is_altermagnet": false, "largest_spin_moment_within_a_sphere_μB": 1.44}, "ground_state": {"method": "r²SCAN", "program": "dft", "energy_above_hull_meV_per_atom": 82, "magnetic_order": "antiferromagnetic"}, "notes_on_the_results": {"notes": ["In the calculated order, spins are parallel out to 3.74 Å, and opposed in half of the Co–Co pairs at 3.84 Å and in half at 5.36 Å. The real crystal's pattern can be another.", "It isn't an altermagnet, since a translation takes one spin's atoms to the other's, which makes the two spins' bands the same at every k-point. None of the orders that were searched is one.", "The remaining notes are on the crystal's structure and ground state.", "In its magnetic order, a distortion strains the crystal by up to 0.6%, which is averaged out in the structure that is given."]}}